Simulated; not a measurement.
{"formula": "InGa2Sb3", "space_group": "Cc", "property": "point defect", "of": {"defect": "Mg on Ga's site", "site": ["Ga", "4a", 0.4995, 0.246, 0.9993]}, "method": {"name": "HSE06 supercell at one k-point, with the atoms held where r²SCAN+rVV10 left them after a search in PBEsol, and corrected for its size", "program": "VASP 6.6.1, with our DFT code for the band gap and the permittivities, and pydefect 0.10.1 for the correction", "known_error": "Only two deep acceptors' levels were checked, which were 0.06 and 0.13 eV deeper than measured."}, "notes": ["Only the nearest neighbours are listed, so longer bonds may be left out.", "A shallow level's depth isn't the hybrid's own, since the model takes its mass and permittivity from the study in r²SCAN.", "The remaining notes are on the crystal's structure and ground state.", "The ground state's two gaps alone don't show whether spin–orbit coupling has inverted the bands.", "With spin–orbit coupling a gap in r²SCAN+rVV10 is usually too narrow, unless the bands are inverted, so it needn't be nearer the real one than the gap without."], "caution": "Some of these results are doubtful; see the notes after them.", "values": {"host_band_gap_eV": 0.64, "stable_charges": [0, -1], "transition_levels": [{"charges": "0/-1", "above_valence_band_eV": 0.01, "below_conduction_band_eV": 0.63, "kind": "shallow acceptor"}]}, "structure": {"cell": {"a": 7.64, "b": 13.249, "c": 7.629, "beta": 109.3}, "sites": [["In", "4a", 0, 0.0855, 0], ["Ga", "4a", 0.0002, 0.4168, -0.0002], ["Ga", "4a", 0.4995, 0.246, 0.9993], ["Sb", "4a", 0.3652, 0.4079, 0.1119], ["Sb", "4a", 0.3684, 0.2412, 0.6294], ["Sb", "4a", 0.3898, 0.0817, 0.1312]], "relaxed_in": "r²SCAN+rVV10", "starting_structure": "a calculated one from the Alexandria database"}, "ground_state": {"method": "r²SCAN+rVV10", "program": "our DFT code", "energy_above_hull_meV_per_atom": 7, "magnetic_order": "none"}, "notes_on_the_results": {"notes": ["Charges from +1 to −1 were calculated, in a supercell of 48 atoms whose images lie 11.7 Å apart. There, at one mean-value k-point, away from Γ, VASP relaxed nine defect structures with PBEsol, and then, with r²SCAN+rVV10, the best at each charge that the defect held. A relaxation stops, often at its first step in the second functional, once it is predicted to gain under 4 meV more in the first or 8 meV in the second, and that gain is counted. One that runs out of steps may have up to 50 meV left. The size correction (after Kumagai and Oba) uses a static permittivity of 14.4 to 15.1 by axis, from our DFT code's perturbation theory with r²SCAN. That functional gives this crystal a direct gap of only 0.32 eV, so the permittivity is a rough one, from a coarse k-mesh that avoids the points of high symmetry. Of two sites it is on the one that is lowest at a charge of −1, by 0.06 eV in PBEsol. Its other charges were started only there, and on another site its levels may differ.", "VASP then ran HSE06 on two of the defect's structures and on the perfect cell, with the atoms held. Those are the states that were stable in r²SCAN or might become so, and the hybrid hasn't tested any other charge. The valence-band top is the perfect cell's highest level, moved by r²SCAN's step from its k-point to the true top, and the gap of 0.6 eV is HSE06's by our DFT code. These values leave out spin–orbit coupling, which narrows the ground state's gap by 0.22 eV.", "As the Fermi level rises through the gap, the defect's charge goes from 0 to −1. (0/−1) is shallow: no deeper state of its hole was found, and a hydrogen-like model with a calculated band mass of 0.24 free-electron masses binds it by roughly 0.015 eV. No positive state was found to be stable in the gap.", "Counting from the valence-band top, the study from r²SCAN+rVV10's energies, in the same gap, has (0/−1) shallow, about 0.015 eV from the valence-band top by a hydrogen-like model.", "At a charge of −1, it has 4 Sb at 2.74 Å, where Ga had 4 Sb at 2.65 Å.", "In HSE06 some of the charge is in a band at a charge of 0, so that state is left out.", "These further numbers aren't settled. A state at a charge of 0 isn't counted, since some of the charge is in a band. If it is counted, then by HSE06's own states, at 0 and −1, (0/−1) lies 0.12 eV above the valence-band top. The energy of so spread a hole depends on the cell. At its one k-point, the perfect crystal's highest filled level lies 0.13 eV below the valence-band top, and the hole gains up to 0.09 eV by exchange with itself.", "The remaining notes are on the crystal's structure and ground state.", "In r²SCAN+rVV10, a gap as narrow as this crystal's is often half the real one, or less."]}, "run_times": {"this_property": ["Our DFT code, r²SCAN single point, 2 runs (12 atoms): 6 s (3×3×3 k-mesh) and 38 s (5×5×5 k-mesh) on 4 vCPUs.", "Our DFT code, r²SCAN single point with band energies, 4 runs (12 atoms, 4×4×4 k-mesh): from 13 s (bands at 4 k-points) to 68 s (bands at 94 k-points) on 4 vCPUs, summing to 1.9 min.", "Our DFT code, HSE06 single point with band energies (12 atoms, 36 k-points, bands at 1 k-point): 3.6 min on 16 vCPUs (Intel Xeon).", "Our DFT code, r²SCAN DFPT permittivity and Born charges with their ground state (12 atoms, 3×3×3 k-mesh): 8.5 min on 4 vCPUs (AMD EPYC 9R45).", "Our DFT code, r²SCAN DFPT Γ-point phonons with their ground state (12 atoms, 3×3×3 k-mesh): 3.0 min on one H100 GPU.", "pydefect, finite-size charge corrections, 9 runs: 2 to 3 s each on 4 vCPUs (AMD EPYC), summing to 20 s.", "Its runs, timed or not, include those on the perfect crystal, and the semilocal search for the defect's structures."]}}